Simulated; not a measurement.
{"formula": "AgCuP2O6", "space_group": "C2/c", "property": "electric field gradients and quadrupole couplings", "method": {"name": "r²SCAN", "program": "dft", "known_error": "In our tests on 74 crystals, 83 quadrupole couplings of various elements lay typically 10% from the measured ones, and within 25% four times in five, though small ones can be far off."}, "notes": ["The gradients are for atoms at rest. Vzz is the tensor's principal value of largest size. A coupling is the size of eQVzz/h, for the isotope's tabulated quadrupole moment Q (Stone, IAEA, INDC(NDS)-0833, 2021). A site's number counts its element's sites in the structure's order.", "The remaining notes are on the crystal's structure and ground state.", "r²SCAN binds monovalent Cu in oxides too weakly against divalent Cu and the metal, by about 0.1 eV for each Cu atom in our test against measurement. So it makes Cu₂O unstable against CuO and Cu, though the real one is stable.", "r²SCAN puts Cu's and Ag's filled d levels too high, so such a compound's gap is typically 0.8 to 1.5 eV too narrow, and can close."], "values": {"sites": {"Ag": {"Vzz_1e21_V_per_m2": -9.86, "asymmetry": 0.53}, "Cu": {"Vzz_1e21_V_per_m2": -7.36, "asymmetry": 0.25, "Vzz_axis": "towards a neighbouring O", "isotope": "63Cu", "quadrupole_coupling_size_MHz": 39.1, "highest_NQR_line_MHz": 19.8}, "P": {"Vzz_1e21_V_per_m2": -7.47, "asymmetry": 0.51}, "O1": {"Vzz_1e21_V_per_m2": 9.72, "asymmetry": 0.44, "isotope": "17O", "quadrupole_coupling_size_MHz": 6.02, "highest_NQR_line_MHz": 1.74}, "O2": {"Vzz_1e21_V_per_m2": 8.58, "asymmetry": 0.25, "isotope": "17O", "quadrupole_coupling_size_MHz": 5.31, "highest_NQR_line_MHz": 1.57}, "O3": {"Vzz_1e21_V_per_m2": 13.3, "asymmetry": 0.43, "isotope": "17O", "quadrupole_coupling_size_MHz": 8.22, "highest_NQR_line_MHz": 2.38}}}, "structure": {"cell": {"a": 10.703, "b": 10.682, "c": 4.721, "beta": 106.02}, "sites": [["Ag", "4e", 0, 0.1127, 0.25], ["Cu", "4e", 0, 0.7195, 0.25], ["P", "8f", 0.2093, 0.4187, 0.2155], ["O", "8f", 0.1307, 0.3043, 0.1038], ["O", "8f", 0.1465, 0.0898, 0.7051], ["O", "8f", 0.16, 0.4675, 0.4871]], "relaxed_in": "r²SCAN", "starting_structure": "a calculated one from the Alexandria database"}, "ground_state": {"method": "r²SCAN", "program": "dft", "energy_above_hull_meV_per_atom": 83, "magnetic_order": "none"}, "notes_on_the_results": {"notes": ["By Löwdin's projections, Cu's d orbitals hold 9.76 electrons, and dxy + dx²−y² − (dxz + dyz)/2 − dz² is +0.21, with z along the axis of Vzz. These counts move charge from anions to cations, so they compare only between sites with like neighbours, and to about 0.03 electron. A positive imbalance makes Vzz more positive, but uneven p orbitals, which aren't counted, often outweigh it."]}, "run_times": {"this_property": ["r²SCAN single point with electric field gradients (20 atoms, 150 k-points): 10 s on 16 vCPUs (AMD EPYC).", "r²SCAN single point (20 atoms, 150 k-points): 20 s on 16 vCPUs (AMD EPYC).", "Together these used 8.0 vCPU-minutes."]}}